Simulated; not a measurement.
{"formula": "AgCuHgGeS4", "space_group": "I-4", "property": "point defect", "of": {"defect": "Sb on Ge's site"}, "method": {"name": "HSE06 supercell at one k-point, with the atoms held where r²SCAN left them after a search in PBEsol, and corrected for its size", "program": "VASP 6.6.1, with our DFT code for the band gap and the permittivities, and pydefect 0.10.1 for the correction", "known_error": "Twenty donors' levels were 0.13 eV from measured ones on average, but the eight deeper than 0.1 eV were 0.3 off and the worst 1.2."}, "notes": ["Charges from +1 to −1 were calculated, in a supercell of 48 atoms whose images lie 10.4 Å apart. There, at one mean-value k-point, away from Γ, VASP relaxed nine defect structures with PBEsol, and then, with r²SCAN, the best at each charge that the defect held. A relaxation stops, often at its first step in the second functional, once it is predicted to gain under 4 meV more in the first or 8 meV in the second, and that gain is counted. One that runs out of steps may have up to 50 meV left. The size correction (after Kumagai and Oba) uses a static permittivity of 11.8 to 16.1 by axis, from our DFT code's perturbation theory with r²SCAN. That functional gives this crystal a direct gap of only 0.28 eV, so the permittivity is a rough one, from a coarse k-mesh that avoids the points of high symmetry.", "Only the nearest neighbours are listed, so longer bonds may be left out.", "The remaining notes are on the crystal's structure and ground state.", "r²SCAN puts Cu's and Ag's filled d levels too high, so such a compound's gap is typically 0.6 to 1.1 eV too narrow, and can close."], "caution": "Some of these results are doubtful; see the notes after them.", "structure": {"cell": {"a": 5.632, "c": 10.804}, "sites": [["Ag", "2a", 0, 0, 0], ["Cu", "2b", 0, 0, 0.5], ["Hg", "2c", 0, 0.5, 0.25], ["Ge", "2d", 0, 0.5, 0.75], ["S", "8g", 0.2051, 0.2579, 0.6237]], "relaxed_in": "r²SCAN", "starting_structure": "a calculated one from the Open Quantum Materials Database"}, "values": {"host_band_gap_eV": 1.04, "stable_charges": [1, 0], "further_charges_may_be_stable": true, "transition_levels": [{"charges": "+1/0", "above_valence_band_eV": null, "below_conduction_band_eV": null}]}, "ground_state": {"method": "r²SCAN", "program": "our DFT code", "energy_above_hull_meV_per_atom": 6, "magnetic_order": "none"}, "notes_on_the_results": {"notes": ["VASP then ran HSE06 on three of the defect's structures and on the perfect cell, with the atoms held. Those are the states that were stable in r²SCAN or might become so, and the hybrid hasn't tested any other charge. The valence-band top is the perfect cell's highest level, moved by r²SCAN's step from its k-point to the true top, and the gap of 1.0 eV is HSE06's by our DFT code. These values leave out spin–orbit coupling, which narrows the ground state's gap by 0.03 eV.", "As the Fermi level rises through the gap, the defect's charge goes from +1 to 0. (+1/0) isn't settled: at a charge of 0, not every starting structure settled in the search for a distortion that traps its electron. It isn't known whether the defect can turn negative.", "Counting from the valence-band top, the study from r²SCAN's energies, in the same gap, has (+1/0) not settled.", "At a charge of +1, it has 4 S at 2.40 Å, where Ge had 4 S at 2.25 Å.", "These further numbers aren't settled. By HSE06's own states, at +1, 0 and −1, (+1/0) lies 0.09 eV inside the conduction band."]}, "run_times": {"this_property": ["Our DFT code, r²SCAN single point (8 atoms, 4×4×4 k-mesh): 8 s on 4 vCPUs (Intel Xeon Platinum 8488C).", "Our DFT code, HSE06 single point with band energies (8 atoms, 5×5×5 k-mesh, bands at 1 k-point): 70 s on 16 vCPUs (AMD EPYC).", "Our DFT code, r²SCAN single point with band energies (8 atoms, 5×5×5 k-mesh, bands at 4 k-points): 10 s on 4 vCPUs (AMD EPYC).", "Our DFT code, r²SCAN DFPT permittivity and Born charges with their ground state (8 atoms, 4×4×4 k-mesh): 6.6 min on 4 vCPUs (AMD EPYC).", "Our DFT code, r²SCAN DFPT Γ-point phonons with their ground state (8 atoms, 4×4×4 k-mesh): 6.0 min on 16 vCPUs (AMD EPYC).", "pydefect, finite-size charge corrections, 16 runs: 1 to 4 s each on 4 vCPUs (AMD EPYC), summing to 41 s.", "Its runs, timed or not, include those on the perfect crystal, and the semilocal search for the defect's structures."]}}